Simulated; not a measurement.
{"formula": "Cu6SnWS8", "space_group": "F-43m", "property": "point defect", "of": {"defect": "Sn on Cu's site"}, "method": {"name": "r²SCAN supercell at one k-point, searched from several starting structures in PBEsol, corrected for its size, and set against HSE06's band edges", "program": "VASP 6.6.1, with our DFT code for the band edges and the permittivity, and pydefect 0.10.1 for the correction", "known_error": "This sort of defect wasn't checked systematically, but donors' levels deeper than 0.1 eV were 0.4 eV from measured ones on average, and anion vacancies' 0.6 eV; formation energies were 0.5 eV off for Schottky and Frenkel pairs, nearly all in halides, and a like calculation of neutral oxygen vacancies was 0.8 eV off."}, "notes": ["Charges from +3 to +1 were calculated, in a supercell of 64 atoms whose images lie 10.8 Å apart. There, at one mean-value k-point, away from Γ, VASP relaxed ten defect structures with PBEsol, and then, with r²SCAN, the best at each charge that the defect held. A relaxation stops, often at its first step in the second functional, once it is predicted to gain under 4 meV more in the first or 8 meV in the second, and that gain is counted. One that runs out of steps may have up to 50 meV left. The size correction (after Kumagai and Oba) uses a static permittivity of 8.4.", "Only the nearest neighbours are listed, so longer bonds may be left out.", "The remaining notes are on the crystal's structure and ground state.", "r²SCAN puts Cu's and Ag's filled d levels too high, so such a compound's gap is typically 0.6 to 1.1 eV too narrow, and can close."], "caution": "Some of these results are doubtful; see the notes after them.", "structure": {"cell": {"a": 10.808}, "sites": [["Cu", "24f", 0.2515, 0, 0], ["Sn", "4c", 0.25, 0.25, 0.25], ["W", "4a", 0, 0, 0], ["S", "16e", 0.3803, 0.3803, 0.3803], ["S", "16e", 0.8795, 0.8795, 0.8795]], "relaxed_in": "r²SCAN", "starting_structure": "a calculated one from the Materials Cloud three-dimensional crystals database, as copied in the data set Massive Atomic Diversity"}, "values": {"host_band_gap_eV": 1.6, "stable_charges": [1, 0], "further_charges_may_be_stable": true, "transition_levels": [{"charges": "+1/0", "above_valence_band_eV": 1.55, "below_conduction_band_eV": 0.05, "kind": "shallow donor"}], "formation_energy_with_fermi_level_at_valence_band_top_eV": {"+1": 0.68, "0": 2.24}, "formation_energy_with_fermi_level_in_mid_gap_eV": 1.48, "growth_for_these_energies": {"favours_the_defect": "most", "chemical_potentials_from_elements_at_0_K_eV": {"Sn": -0.17, "Cu": 0.0}, "in_equilibrium_with": ["elemental Cu", "solid WS₂ from the Materials Project", "solid Cu₃SnS₄ from Alexandria"]}, "opposite_growth": {"chemical_potentials_from_elements_at_0_K_eV": {"Sn": -1.72, "Cu": -0.2}, "in_equilibrium_with": ["solid Cu₃S₂ (structure by analogy)", "solid WS₂ from the Materials Project", "solid CuS from the Materials Project"], "adds_to_formation_energy_eV": 1.36}}, "ground_state": {"method": "r²SCAN", "program": "our DFT code", "energy_above_hull_meV_per_atom": 0, "magnetic_order": "none"}, "notes_on_the_results": {"notes": ["Aligned by the mean electrostatic potential, HSE06's valence-band top lies 0.66 eV below r²SCAN's, and its conduction-band bottom 0.14 eV above r²SCAN's, whose gap is 0.80 eV with the supercell's settings. These values leave out spin–orbit coupling, which narrows the ground state's gap by 0.03 eV. Unless it is said below, a deep level stays put while those edges move, so its depth changes by that edge's shift.", "The level (+1/0) is shallow: no supercell had that charge, and a hydrogen-like model with a calculated band mass of 0.24 free-electron masses binds it by roughly 0.047 eV.", "At a charge of +1, it has 5 S at 2.61 to 3.17 Å and 2 Cu at 2.88 Å, where Cu had 4 S at 2.31 Å and 1 W at 2.72 Å (of which 1 W is now 3.90 Å away and 1 S is now 3.78 Å away), and lies 1.7 Å off the site.", "No run was made at a charge of 0, so a deeper state there isn't ruled out. No run was made at a negative charge, since the search stops where PBEsol shows no level of the defect's own for more electrons, so such a state isn't ruled out.", "With the Fermi level at the valence-band top, the formation energy is 2.44 eV at a charge of +3. By these runs that charge is never stable, and in a larger cell the defect may not keep it.", "The remaining notes are on the crystal's structure and ground state.", "Learned potentials relaxed some other structures of this formula and put them higher, and DFT didn't calculate them, so one may still be lower."]}, "run_times": {"this_property": ["Our DFT code, r²SCAN single point (16 atoms, 3×3×3 k-mesh): 11 s on 4 vCPUs (AMD EPYC).", "Our DFT code, HSE06 single point (16 atoms, 4×4×4 k-mesh): 38 s on 16 vCPUs (AMD EPYC).", "Our DFT code, r²SCAN single point with band energies (16 atoms, 4×4×4 k-mesh, bands at 4 k-points): 13 s on 4 vCPUs (AMD EPYC).", "Our DFT code, r²SCAN DFPT Γ-point phonons, permittivity and Born charges with their ground state (16 atoms, 5×5×5 k-mesh, further k-points of its own for the field's response): 98 s on 16 vCPUs (AMD EPYC).", "pydefect, finite-size charge corrections, 13 runs: 2 to 3 s each on 4 vCPUs (AMD EPYC), summing to 31 s.", "Its runs, timed or not, include those on the perfect crystal, and any on an element, but not those behind its hull of competing phases."]}}